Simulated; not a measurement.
{"formula": "Na2TbTmSe4", "space_group": "P2/m", "property": "Bader charges", "method": {"name": "r²SCAN+rVV10, with Bader's analysis of the density", "program": "our DFT code", "known_error": "In our tests on ten compounds of lanthanides with 4f in the core, our DFT code's charge on the lanthanide was 0.03 to 0.08 e higher than VASP's, and no other element's differed by more."}, "notes": ["A Bader charge is not an oxidation state: in a salt it's usually smaller, and in an alloy it also counts how the atoms share the space.", "Our own script averages the atoms' charges, and gives any maximum of the density on a bond between two like atoms of a non-metal or metalloid to those atoms.", "The remaining notes are on the crystal's structure and ground state.", "Tb and Tm are calculated as trivalent, with their 4f electrons held in the core, so those moments and levels are left out. Their PAW files are pslibrary's, regenerated with an added f projector that was set by agreement with VASP.", "Tm's empty 4f level may really lie below the conduction band, and narrow the gap.", "The gap in r²SCAN+rVV10 is usually too narrow, unless a real 4f level lies inside it."], "values": {"mean_charges_e": {"Na": 0.86, "Tb": 1.88, "Tm": 1.91, "Se": -1.38}, "mean_basin_volumes_Å3": {"Na": 9.4, "Tb": 16.6, "Tm": 15.1, "Se": 37.0}}, "structure": {"cell": {"a": 7.079, "b": 4.085, "c": 7.256, "beta": 108.96}, "sites": [["Na", "1a", 0, 0, 0], ["Na", "1e", 0.5, 0.5, 0], ["Tb", "1f", 0, 0.5, 0.5], ["Tm", "1g", 0.5, 0, 0.5], ["Se", "2m", 0.2482, 0, 0.7328], ["Se", "2n", 0.2603, 0.5, 0.2693]], "relaxed_in": "r²SCAN+rVV10", "starting_structure": "a calculated one from the Alexandria database"}, "ground_state": {"method": "r²SCAN+rVV10", "program": "our DFT code", "energy_above_hull_meV_per_atom": 1, "magnetic_order_without_4f_moments": "none"}, "run_times": {"this_property": ["Our DFT code, r²SCAN+rVV10 single point with Bader charges (8 atoms, 200 k-points): 41 s on 4 vCPUs (Intel Xeon)."]}}